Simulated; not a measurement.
{"formula": "RhGaSn", "space_group": "F-43m", "property": "orbital make-up of the electronic states", "method": {"name": "r²SCAN, with Löwdin's projections of the states", "program": "our DFT code", "known_error": "In our tests on 61 crystals, our DFT code and VASP agreed within 0.05 eV on a centre and 1 point on a share nine times in ten, but another choice of orbitals often changes a share by 10 to 60% of itself, and typically moves a centre by 0.1 eV, or by 0.3 for an early metal's d and 0.7 for a metal's p."}, "notes": ["Our DFT code projects the states on free atoms' orbitals, made orthogonal by Löwdin's method, and our own script averages over energy, so counts and shares are approximate.", "A shell's centre is the mean energy of the middle 80% of its filled states, over all its element's atoms, and its marks are the means around their 10% and 90% points. Its count includes its share of the bonds, so a formally empty shell has one too.", "Energies are from the Fermi level, and states are counted down to −12 eV, or −17 for Ga 4s, Ga 4p, Sn 5s and Sn 5p. A shell may have gaps between its marks, so its centre is a mean and needn't be a level. Weight in a distant band can pull a mark far out, and the centre too.", "Densities of states are of both spins, and are converged to about 5%, except beside narrow peaks and in dips. Those at the Fermi level are averaged over about 0.1 eV, so beside a steep edge they take in its tail.", "The rest of the states lies in shells that aren't named, such as most elements' outer s, or in no orbital, as between the atoms. Most metals' empty p shells aren't projected on, so their neighbours' counts and shares take in part of that weight.", "These states are calculated without spin–orbit coupling, which would split Sn 5p.", "The remaining notes are on the crystal's structure and ground state.", "r²SCAN puts grey tin, the reference for Sn, about 0.1 eV per atom too far below white tin, the metal (against the real difference in Mehl et al., arXiv:2010.07168). So a metal's formation energy can be about 0.1 eV too high for each Sn atom, as our fit to measured intermetallics also finds, with a wide scatter. That changes its energy above the hull only where elemental Sn is a competing phase."], "structure": {"cell": {"a": 6.104}, "sites": [["Rh", "4a", 0, 0, 0], ["Ga", "4c", 0.25, 0.25, 0.25], ["Sn", "4d", 0.75, 0.75, 0.75]], "relaxed_in": "r²SCAN", "starting_structure": "a calculated one from the Open Quantum Materials Database"}, "values": {"filled_shells": {"Rh 4d": {"electrons_per_atom": 8.5, "centre_eV": -2.68, "lower_mark_eV": -4.8, "upper_mark_eV": -1.2}, "Ga 4s": {"electrons_per_atom": 1.2, "centre_eV": -6.66, "lower_mark_eV": -9.5, "upper_mark_eV": -2.4}, "Ga 4p": {"electrons_per_atom": 2.0, "centre_eV": -3.71, "lower_mark_eV": -8.7, "upper_mark_eV": -0.6}, "Sn 5s": {"electrons_per_atom": 1.2, "centre_eV": -7.92, "lower_mark_eV": -9.9, "upper_mark_eV": -3.7}, "Sn 5p": {"electrons_per_atom": 2.4, "centre_eV": -3.64, "lower_mark_eV": -7.3, "upper_mark_eV": -0.7}}, "states_at_the_fermi_level_per_eV_per_atom": 0.5, "mean_states_per_eV_per_atom_in_ranges_from_the_fermi_level": {"−1.5 to 0 eV": 0.52, "−0.3 to 0 eV": 0.51, "0 to 0.3 eV": 0.51, "0 to 1.5 eV": 0.34}, "shares_at_the_fermi_level_percent": {"Rh 4d": 35, "Sn 5p": 25, "Ga 4p": 22, "Ga 4s": 8, "Sn 5s": 6, "the rest": 5}, "states_at_the_fermi_level_per_eV_per_atom_of_its_element": {"Rh 4d": 0.51, "Ga 4s": 0.12, "Ga 4p": 0.33, "Sn 5s": 0.094, "Sn 5p": 0.37}}, "ground_state": {"method": "r²SCAN", "program": "our DFT code", "energy_above_hull_meV_per_atom": 86, "magnetic_order": "none"}, "notes_on_the_results": {"notes": ["Within 1.5 eV of the Fermi level the density of states, per eV and atom and averaged over about 0.1 eV, is highest (0.57) at −0.55 eV. Within 1.5 eV of the Fermi level it is lowest (0.21) at +1.35 eV."]}, "run_times": {"this_property": ["Our DFT code, r²SCAN single point with density of states (3 atoms, 10×10×10 k-mesh, 19×19×19 k-mesh for the density of states): 17 s on 4 vCPUs (Intel Xeon)."]}}